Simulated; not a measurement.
{"formula": "Sc2CoPt3Si4", "space_group": "P-4m2", "property": "orbital make-up of the electronic states", "method": {"name": "r²SCAN, with Löwdin's projections of the states", "program": "our DFT code", "known_error": "In our tests on 61 crystals, our DFT code and VASP agreed within 0.05 eV on a centre and 1 point on a share nine times in ten, but another choice of orbitals often changes a share by 10 to 60% of itself, and typically moves a centre by 0.1 eV, or by 0.3 for an early metal's d and 0.7 for a metal's p."}, "notes": ["Our DFT code projects the states on free atoms' orbitals, made orthogonal by Löwdin's method, and our own script averages over energy, so counts and shares are approximate.", "A shell's centre is the mean energy of the middle 80% of its filled states, over all its element's atoms, and its marks are the means around their 10% and 90% points. Its count includes its share of the bonds, so a formally empty shell has one too.", "Energies are from the Fermi level, and states are counted down to −12 eV, or −17 for Sc 3d and Si 3p. A shell may have gaps between its marks, so its centre is a mean and needn't be a level. Weight in a distant band can pull a mark far out, and the centre too.", "Densities of states are of both spins, and are converged to about 5%, except beside narrow peaks and in dips. Those at the Fermi level are averaged over about 0.1 eV, so beside a steep edge they take in its tail.", "The rest of the states lies in shells that aren't named, such as most elements' outer s, or in no orbital, as between the atoms. Most metals' empty p shells aren't projected on, so their neighbours' counts and shares take in part of that weight.", "The d shell of Sc is wide enough to take in part of the neighbours' states, so its weight in the filled states and at the Fermi level can be too high.", "These states are calculated without spin–orbit coupling, which would split Pt 5d.", "The remaining notes are on the crystal's structure and ground state.", "r²SCAN puts the magnetic metals Cr, Fe and Co too low in energy beside many of their compounds, so one that has been made can seem unstable, most of all where that element is among its competing phases."], "caution": "The crystal's structure or ground state is in some doubt; see the notes after the results.", "values": {"filled_shells": {"Sc 3d": {"electrons_per_atom": 1.8, "centre_eV": -2.23, "lower_mark_eV": -6.8, "upper_mark_eV": -0.3}, "Co 3d": {"electrons_per_atom": 8.0, "centre_eV": -1.96, "lower_mark_eV": -3.9, "upper_mark_eV": -0.8}, "Pt 5d": {"electrons_per_atom": 8.9, "centre_eV": -4.89, "lower_mark_eV": -6.9, "upper_mark_eV": -2.5}, "Si 3p": {"electrons_per_atom": 3.0, "centre_eV": -4.4, "lower_mark_eV": -8.1, "upper_mark_eV": -0.9}}, "states_at_the_fermi_level_per_eV_per_atom": 0.43, "mean_states_per_eV_per_atom_in_ranges_from_the_fermi_level": {"−1.5 to 0 eV": 0.58, "−0.3 to 0 eV": 0.44, "0 to 0.3 eV": 0.46, "0 to 1.5 eV": 0.43}, "shares_at_the_fermi_level_percent": {"Sc 3d": 38, "Si 3p": 24, "Co 3d": 13, "Pt 5d": 12, "the rest": 13}, "states_at_the_fermi_level_per_eV_per_atom_of_its_element": {"Sc 3d": 0.83, "Co 3d": 0.56, "Pt 5d": 0.17, "Si 3p": 0.26}}, "structure": {"cell": {"a": 3.866, "c": 10.413}, "sites": [["Sc", "2g", 0, 0.5, 0.2295], ["Co", "1a", 0, 0, 0], ["Pt", "1b", 0.5, 0.5, 0], ["Pt", "2g", 0, 0.5, 0.6401], ["Si", "1c", 0.5, 0.5, 0.5], ["Si", "1d", 0, 0, 0.5], ["Si", "2g", 0, 0.5, 0.8668]], "relaxed_in": "r²SCAN", "starting_structure": "a calculated one from the Alexandria database"}, "ground_state": {"method": "r²SCAN", "program": "our DFT code", "energy_above_hull_meV_per_atom": 60, "magnetic_order": "antiferromagnetic"}, "notes_on_the_results": {"notes": ["Within 1.5 eV of the Fermi level the density of states, per eV and atom and averaged over about 0.1 eV, is highest (0.77) at the lower end of that range. Within 1.5 eV of the Fermi level it is lowest (0.25) at +1.10 eV.", "The remaining notes are on the crystal's structure and ground state.", "Only some starts reach its moments, and DFT often gives such a metal moments that the real one lacks, so this one's may not be real."]}, "run_times": {"this_property": ["Our DFT code, r²SCAN single point with density of states (20 atoms, 180 k-points, 1,071-point k-mesh for the density of states, spin-polarised): 2.3 min on 16 vCPUs (AMD EPYC)."]}}